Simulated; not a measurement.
{"formula": "ZrC", "space_group": "Fm-3m", "property": "relaxed structure and ground state", "method": {"name": "optB86b-vdW", "program": "VASP 6.6.1", "in_general": "The crystal is relaxed with density functional theory in VASP, a plane-wave PAW code, using optB86b-vdW, a nonlocal van der Waals functional, with spin. DFT starts from a learned potential's guess (PET-MAD or PET-OMat) where that lies near the starting structure, and from the starting structure too where the guess goes far. A few collinear magnetic orders are tried wherever a moment survives, and the relaxation keeps the starting symmetry unless such an order lowers it. All this is at 0 K, for perfectly ordered crystals, without zero-point energy, spin–orbit coupling or a Hubbard U. VASP gives the energies, forces and stresses, and our own optimiser moves the atoms and the cell, with the stress corrected for the finite cutoff."}, "structure": {"cell": {"a": 4.694}, "sites": [["Zr", "4a", 0, 0, 0], ["C", "4b", 0.5, 0.5, 0.5]], "relaxed_in": "optB86b-vdW", "starting_structure": "a measured one from the Crystallography Open Database", "before_relaxation": {"space_group": "Fm-3m", "cell": {"a": 4.7}, "sites": [["Zr", "4a", 0, 0, 0], ["C", "4b", 0.5, 0.5, 0.5]]}}, "values": {"volume_Å3_per_atom": 12.93, "density_g_per_cm3": 6.63, "formation_energy_eV_per_atom": -0.973, "band_gap_eV": 0.0, "magnetic_order": "none"}, "measured": ["Measured at 298 K: a = 4.700 Å (Journal of Solid State Chemistry, 2012; COD 1562921). The relaxed volume is 0.4% smaller."], "notes_on_the_results": {"notes": ["Relaxed ZrC: space group Fm-3m, 2 atoms in the primitive cell, 12.93 Å³ per atom, 6.63 g/cm³", "Neighbours: Zr has 6 C at 2.35 Å and 12 Zr at 3.32 Å [ZrC₆ octahedron]. C has 6 Zr at 2.35 Å.", "Formation energy: −0.973 eV per atom, from hcp Zr (space group P6_3/mmc) and graphite (space group P6_3/mmc).", "Magnetism: no moments. No lower state came from starting with parallel spins.", "Band gap (optB86b-vdW): none, so it is a metal. Its electrons could fill whole bands, but these overlap the next by at least 1.30 eV. The density of states at the Fermi level, averaged over about 0.1 eV, is 0.15 per eV per atom."]}, "run_times": {"this_calculation": ["VASP, optB86b-vdW single point, 3 runs (2 atoms, light settings): from 12 s (12×12×12 k-mesh) to 22 s (12×12×12 k-mesh, spin-polarised) on 16 vCPUs (AMD EPYC), summing to 48 s.", "The learned potential PET-OMat, finite-difference Hessian to precondition DFT's relaxation, 2 runs (2 atoms): 6 to 9 s each on 4 vCPUs (Intel Xeon).", "VASP, optB86b-vdW relaxation, 2 runs (2 atoms, 3 steps): 44 s (16×16×16 k-mesh) and 89 s (12×12×12 k-mesh) on 16 vCPUs (AMD EPYC).", "VASP, optB86b-vdW single point with band energies (2 atoms, 12×12×12 k-mesh, bands at 145 k-points): 23 s on 16 vCPUs (AMD EPYC).", "Together these used 55 vCPU-minutes."]}}